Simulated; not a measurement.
{"material": "PtPb₄ on β-Ga₂O₃(100)", "family": "contacts to zinc oxide and gallium oxide", "design": {"semiconductor": "beta-Ga2O3", "face": "(100)", "contact": "PtPb4"}, "name": "PtPb₄ on β-Ga₂O₃(100)", "semiconductor": "beta-Ga2O3", "semiconductor_face": "(100)", "contact": "PtPb4", "contact_structure": "relaxed from COD 1539051", "contact_space_group": "P4/nbm", "spin": "none, so any magnetic order is left out", "terminating_element": null, "segregated_element": null, "method": "Periodic cells of alternating semiconductor and contact, each with two interfaces and its own orientation of the contact, which takes the strain. The learned potential PET-MAD chose each cell's endings and arrangement. The DFT code then relaxed all but the semiconductor's middle in r²SCAN (PAW, 480 eV). A barrier joins r²SCAN's Fermi level to the bulk's HSE06 band edges through the electrostatic potential in that middle. It and the interface energy are means of the cell's two interfaces. The interface energy is against the bulk semiconductor and the strained contact, whose strain energy is the learned potential's, at the chemical potentials given, which are in the middle of any range that is left free, and against the pure element for any added atoms. That with no reservoir has each cell at the potentials that favour it least, of those that the two crystals allow. A relaxation has settled once its forces are under 0.12 eV/Å and the next step promises under 0.03 eV, or once they are under 0.35 eV/Å and two steps have gained under 0.03 eV.", "check_against_measurements": {"summary": "This method failed its comparison with measurements on such contacts. Against published electron barriers of 28 contacts on ZnO and β-Ga₂O₃, it was 0.57 eV off (root mean square), and 0.28 eV too low on average. The difference between two contacts was 0.75 eV off, which is worse than the 0.25 eV of predicting none, as it makes barriers vary with the metal far more than measured ones do. Compounds and interface energies are unchecked. That comparison came before the search was made to favour stoichiometric faces, and a rerun of most of its cases was still worse than predicting none. The calculated gaps of ZnO and β-Ga₂O₃ are only 2.50 and 4.19 eV, against a measured 3.35 (as quoted in Allen's thesis, University of Canterbury, 2008) and 4.88 (as quoted by Mock et al., Physical Review B 96, 245205, 2017), so hole barriers are probably too low. So these values are this method's, and aren't known to be a real contact's.", "properties": {}}, "notes": ["with one cell, the barrier is that of the arrangement found, and another search could give a different one", "every interface is clean and at 0 K; the search lets the outer 3 to 4 Å of each crystal mix, which for a reactive metal can take up most or all of the contact, as that may be only 11 Å thick", "the search is short and can miss the lowest arrangement, and the barriers have no image lowering or band bending", "the k-mesh is shifted to leave out the zone's centre, so states at a band's very edge aren't sampled; a negative barrier means that the Fermi level lies in the band, and its size is rough", "in choosing the cells, any more or less O than a stoichiometric face has was priced at whichever end of the semiconductor's range of chemical potentials favours it least"], "caution": "Some of these results are doubtful; see the notes after them.", "electron_barrier_eV": 0.52, "hole_barrier_eV": 3.67, "hse06_band_gap_eV": 4.19, "interface_energy_J_per_m2": 0.86, "interface_energy_with_no_reservoir_J_per_m2": 0.92, "values_are": "means over the cells", "cells_without_a_result": 0, "barrier_standard_error_eV": 0.27, "barrier_standard_error_is": "from the 0.27 eV by which such a contact's cells usually scatter", "chemical_potentials_against_the_elements_eV": {"Ga": -2.61, "O": -1.74, "Pt": -0.42, "Pb": -0.1}, "cells": [{"contact_face": "(110)", "contact_strains_percent": [-4.4, -4.4], "area_angstrom2": 52.9, "formula": "Ga48O72Pb28Pt6", "electron_barrier_eV": 0.52, "hole_barrier_eV": 3.67, "interface_energy_J_per_m2": 0.86, "k_mesh": [6, 4, 1], "largest_force_eV_per_angstrom": 0.062, "relaxation_settled": true, "thickest_mixed_layer_angstrom": 0.0, "contact_atoms": 34, "contact_atoms_over_3.6_angstrom_from_the_semiconductors": 26, "structure_from_the_learned_potential": {"lattice_angstrom": [[0.0, 5.808, 0.0], [-9.115, 0.0, 0.0], [-1.241, -1.336, 42.976]], "species": ["Pb", "Pb", "Pt", "Pt", "Pb", "Pb", "Pb", "Pb", "Pb", "Pb", "O", "O", "O", "O", "O", "O", "Ga", "Ga", "Ga", "Ga", "Ga", "Ga", "O", "O", "O", "O", "O", "O", "Ga", "Ga", "Ga", "Ga", "Ga", "Ga", "O", "O", "O", "O", "O", "O", "O", "O", "O", "O", "O", "O", "Ga", "Ga", "Ga", "Ga", "Ga", "Ga", "O", "O", "O", "O", "O", "O", "Ga", "Ga", "Ga", "Ga", "Ga", "Ga", "O", "O", "O", "O", "O", "O", "O", "O", "O", "O", "O", "O", "Ga", "Ga", "Ga", "Ga", "Ga", "Ga", "O", "O", "O", "O", "O", "O", "Ga", "Ga", "Ga", "Ga", "Ga", "Ga", "O", "O", "O", "O", "O", "O", "O", "O", "O", "O", "O", "O", "Ga", "Ga", "Ga", "Ga", "Ga", "Ga", "O", "O", "O", "O", "O", "O", "Ga", "Ga", "Ga", "Ga", "Ga", "Ga", "O", "O", "O", "O", "O", "O", "Pb", "Pb", "Pb", "Pb", "Pb", "Pb", "Pt", "Pt", "Pb", "Pb", "Pb", "Pb", "Pb", "Pb", "Pb", "Pb", "Pt", "Pt", "Pb", "Pb", "Pb", "Pb", "Pb", "Pb"], "cartesian_positions_angstrom": [[-3.334, 1.301, -17.17], [-7.889, 4.483, -17.185], [-1.058, 2.893, -16.625], [-5.607, 2.897, -16.613], [-3.335, 4.331, -15.634], [-7.885, 1.459, -15.645], [-0.381, 4.317, -14.086], [-6.296, 4.304, -14.059], [-1.721, 1.461, -14.017], [-4.919, 1.467, -13.98], [-4.554, 1.67, -11.037], [-7.596, 1.688, -11.031], [-1.524, 1.675, -11.038], [-7.597, 4.22, -11.004], [-1.518, 4.206, -11.005], [-4.559, 4.204, -11.002], [-6.084, 2.944, -10.724], [0.007, 2.942, -10.722], [-3.042, 2.95, -10.714], [-7.596, 0.058, -10.089], [-1.519, 0.042, -10.084], [-4.556, 0.038, -10.084], [-6.076, 0.064, -9.05], [-0.0, 0.066, -9.05], [-3.037, 0.061, -9.048], [-6.075, 2.909, -8.846], [-0.002, 2.909, -8.845], [-3.038, 2.907, -8.842], [-7.595, 2.946, -7.804], [-4.558, 2.945, -7.8], [-1.518, 2.945, -7.799], [-6.077, 5.768, -7.06], [0.001, 5.768, -7.06], [-3.038, 5.768, -7.057], [-7.595, 4.569, -6.994], [-4.557, 4.57, -6.995], [-1.518, 4.57, -6.993], [-4.557, 1.343, -6.89], [-7.596, 1.345, -6.891], [-1.518, 1.343, -6.89], [-3.038, 0.156, -5.065], [0.001, 0.156, -5.066], [-6.076, 0.156, -5.066], [-3.038, 2.77, -4.931], [0.0, 2.77, -4.931], [-6.076, 2.77, -4.931], [-1.519, 1.561, -4.864], [-7.596, 1.561, -4.864], [-4.557, 1.561, -4.864], [-3.038, 4.38, -4.054], [0.0, 4.38, -4.054], [-6.076, 4.38, -4.054], [-1.519, 4.423, -3.02], [-7.596, 4.423, -3.02], [-4.557, 4.423, -3.02], [-1.519, 1.426, -2.931], [-7.596, 1.426, -2.931], [-4.557, 1.426, -2.931], [0.0, 1.469, -1.897], [-6.076, 1.469, -1.897], [-3.038, 1.469, -1.897], [-1.519, 4.288, -1.087], [-7.596, 4.288, -1.087], [-4.557, 4.288, -1.087], [0.0, 3.079, -1.02], [-6.076, 3.079, -1.02], [-3.038, 3.079, -1.02], [0.0, 5.69, -0.913], [-6.076, 5.69, -0.913], [-3.038, 5.69, -0.913], [-1.519, 4.504, 0.913], [-7.596, 4.504, 0.913], [-4.557, 4.504, 0.913], [-1.519, 1.308, 1.02], [-7.596, 1.308, 1.02], [-4.557, 1.308, 1.02], [0.0, 0.099, 1.087], [-6.076, 0.099, 1.087], [-3.038, 0.099, 1.087], [-1.519, 2.918, 1.897], [-7.596, 2.918, 1.897], [-4.557, 2.918, 1.897], [0.0, 2.961, 2.931], [-6.076, 2.961, 2.931], [-3.038, 2.961, 2.931], [0.0, 5.772, 3.02], [-6.076, 5.772, 3.02], [-3.038, 5.772, 3.02], [-7.596, 0.006, 4.054], [-4.557, 0.006, 4.054], [-1.519, 0.006, 4.054], [0.0, 2.826, 4.864], [-6.076, 2.826, 4.864], [-3.038, 2.826, 4.864], [-7.596, 1.616, 4.931], [-4.557, 1.616, 4.931], [-1.519, 1.616, 4.931], [-7.596, 4.231, 5.067], [-4.557, 4.231, 5.066], [-1.518, 4.231, 5.067], [-6.076, 3.042, 6.891], [-3.039, 3.042, 6.891], [0.0, 3.041, 6.893], [-6.078, 5.624, 6.998], [-3.039, 5.624, 6.999], [-0.001, 5.624, 7.0], [-4.559, 4.427, 7.057], [-1.52, 4.426, 7.06], [-7.597, 4.426, 7.06], [-3.036, 1.442, 7.802], [-6.076, 1.442, 7.802], [0.001, 1.441, 7.808], [-4.556, 1.477, 8.844], [-7.593, 1.475, 8.848], [-1.52, 1.475, 8.848], [-4.558, 4.323, 9.049], [-1.52, 4.318, 9.052], [-7.597, 4.318, 9.052], [-3.039, 4.349, 10.085], [-6.077, 4.35, 10.085], [-0.001, 4.329, 10.094], [-4.558, 1.438, 10.718], [-7.604, 1.445, 10.727], [-1.512, 1.444, 10.727], [-6.076, 0.183, 11.005], [0.002, 0.166, 11.004], [-3.037, 0.182, 11.005], [-3.046, 2.716, 11.041], [-0.002, 2.699, 11.034], [-6.073, 2.717, 11.04], [-6.174, 2.973, 13.963], [-2.98, 2.976, 13.968], [-7.535, 0.13, 14.052], [-1.625, 0.135, 14.055], [-0.018, 2.98, 15.615], [-4.578, 0.102, 15.615], [-6.851, 1.545, 16.594], [-2.304, 1.549, 16.597], [-0.018, -0.044, 17.159], [-4.578, 3.131, 17.157], [-7.555, 3.014, 18.99], [-1.598, 3.019, 18.991], [-6.154, 0.082, 19.0], [-2.998, 0.085, 19.0], [-4.577, 3.066, 20.694], [-0.017, 0.04, 20.707], [-2.297, 1.556, 21.472], [-6.855, 1.554, 21.477], [-0.017, 3.06, 22.257], [-4.574, 0.043, 22.261], [-2.998, 3.017, 23.949], [-6.15, 3.019, 23.953], [-1.598, 0.084, 23.955], [-7.549, 0.087, 23.961]]}, "structure_relaxed_in_r2scan": {"lattice_angstrom": [[0.0, 5.808, 0.0], [-9.115, 0.0, 0.0], [-1.247, -1.302, 42.803]], "species": ["Pb", "Pb", "Pt", "Pt", "Pb", "Pb", "Pb", "Pb", "Pb", "Pb", "O", "O", "O", "O", "O", "O", "Ga", "Ga", "Ga", "Ga", "Ga", "Ga", "O", "O", "O", "O", "O", "O", "Ga", "Ga", "Ga", "Ga", "Ga", "Ga", "O", "O", "O", "O", "O", "O", "O", "O", "O", "O", "O", "O", "Ga", "Ga", "Ga", "Ga", "Ga", "Ga", "O", "O", "O", "O", "O", "O", "Ga", "Ga", "Ga", "Ga", "Ga", "Ga", "O", "O", "O", "O", "O", "O", "O", "O", "O", "O", "O", "O", "Ga", "Ga", "Ga", "Ga", "Ga", "Ga", "O", "O", "O", "O", "O", "O", "Ga", "Ga", "Ga", "Ga", "Ga", "Ga", "O", "O", "O", "O", "O", "O", "O", "O", "O", "O", "O", "O", "Ga", "Ga", "Ga", "Ga", "Ga", "Ga", "O", "O", "O", "O", "O", "O", "Ga", "Ga", "Ga", "Ga", "Ga", "Ga", "O", "O", "O", "O", "O", "O", "Pb", "Pb", "Pb", "Pb", "Pb", "Pb", "Pt", "Pt", "Pb", "Pb", "Pb", "Pb", "Pb", "Pb", "Pb", "Pb", "Pt", "Pt", "Pb", "Pb", "Pb", "Pb", "Pb", "Pb"], "cartesian_positions_angstrom": [[-3.33, 1.343, -17.202], [-7.887, 4.409, -17.188], [-1.044, 2.87, -16.621], [-5.616, 2.871, -16.608], [-3.33, 4.348, -15.541], [-7.888, 1.368, -15.549], [-0.362, 4.275, -14.099], [-6.276, 4.258, -14.053], [-1.728, 1.421, -14.115], [-4.932, 1.422, -14.087], [-4.544, 1.678, -10.973], [-7.601, 1.688, -10.982], [-1.526, 1.681, -10.971], [-7.604, 4.221, -10.95], [-1.528, 4.212, -10.946], [-4.546, 4.212, -10.95], [-6.078, 2.948, -10.764], [0.001, 2.947, -10.741], [-3.039, 2.952, -10.712], [-7.598, 0.06, -10.074], [-1.521, 0.048, -10.062], [-4.554, 0.045, -10.065], [-6.077, 0.065, -9.015], [-0.0, 0.066, -9.01], [-3.038, 0.061, -9.003], [-6.075, 2.919, -8.847], [-0.003, 2.919, -8.833], [-3.037, 2.917, -8.816], [-7.592, 2.95, -7.822], [-4.565, 2.948, -7.81], [-1.515, 2.949, -7.8], [-6.078, 5.765, -7.061], [0.003, 5.764, -7.059], [-3.039, 5.762, -7.055], [-7.594, 4.562, -6.959], [-4.561, 4.563, -6.955], [-1.517, 4.564, -6.949], [-4.56, 1.346, -6.866], [-7.594, 1.349, -6.869], [-1.517, 1.345, -6.862], [-3.04, 0.163, -5.036], [0.002, 0.164, -5.036], [-6.078, 0.164, -5.037], [-3.038, 2.77, -4.931], [0.0, 2.77, -4.931], [-6.076, 2.77, -4.931], [-1.519, 1.561, -4.864], [-7.596, 1.561, -4.864], [-4.557, 1.561, -4.864], [-3.038, 4.38, -4.054], [0.0, 4.38, -4.054], [-6.076, 4.38, -4.054], [-1.519, 4.423, -3.02], [-7.596, 4.423, -3.02], [-4.557, 4.423, -3.02], [-1.519, 1.426, -2.931], [-7.596, 1.426, -2.931], [-4.557, 1.426, -2.931], [0.0, 1.469, -1.897], [-6.076, 1.469, -1.897], [-3.038, 1.469, -1.897], [-1.519, 4.288, -1.087], [-7.596, 4.288, -1.087], [-4.557, 4.288, -1.087], [0.0, 3.079, -1.02], [-6.076, 3.079, -1.02], [-3.038, 3.079, -1.02], [0.0, 5.69, -0.913], [-6.076, 5.69, -0.913], [-3.038, 5.69, -0.913], [-1.519, 4.504, 0.913], [-7.596, 4.504, 0.913], [-4.557, 4.504, 0.913], [-1.519, 1.308, 1.02], [-7.596, 1.308, 1.02], [-4.557, 1.308, 1.02], [0.0, 0.099, 1.087], [-6.076, 0.099, 1.087], [-3.038, 0.099, 1.087], [-1.519, 2.918, 1.897], [-7.596, 2.918, 1.897], [-4.557, 2.918, 1.897], [0.0, 2.961, 2.931], [-6.076, 2.961, 2.931], [-3.038, 2.961, 2.931], [0.0, 5.772, 3.02], [-6.076, 5.772, 3.02], [-3.038, 5.772, 3.02], [-7.596, 0.006, 4.054], [-4.557, 0.006, 4.054], [-1.519, 0.006, 4.054], [0.0, 2.826, 4.864], [-6.076, 2.826, 4.864], [-3.038, 2.826, 4.864], [-7.596, 1.616, 4.931], [-4.557, 1.616, 4.931], [-1.519, 1.616, 4.931], [-7.598, 4.223, 5.037], [-4.557, 4.223, 5.037], [-1.517, 4.223, 5.037], [-6.079, 3.041, 6.865], [-3.036, 3.041, 6.865], [0.0, 3.038, 6.87], [-6.079, 5.631, 6.953], [-3.035, 5.631, 6.953], [0.0, 5.633, 6.961], [-4.557, 4.432, 7.057], [-1.517, 4.43, 7.062], [-7.598, 4.43, 7.062], [-3.032, 1.438, 7.806], [-6.083, 1.438, 7.806], [0.0, 1.438, 7.824], [-4.557, 1.47, 8.817], [-7.593, 1.468, 8.843], [-1.521, 1.468, 8.842], [-4.557, 4.326, 9.005], [-1.518, 4.322, 9.014], [-7.596, 4.322, 9.015], [-3.04, 4.341, 10.065], [-6.074, 4.342, 10.066], [0.0, 4.329, 10.077], [-4.557, 1.436, 10.712], [-7.597, 1.44, 10.755], [-1.518, 1.44, 10.754], [-6.066, 0.176, 10.951], [-0.0, 0.167, 10.953], [-3.048, 0.176, 10.95], [-3.048, 2.708, 10.975], [-0.0, 2.699, 10.984], [-6.066, 2.708, 10.975], [-6.181, 3.006, 14.121], [-2.975, 3.011, 14.128], [-7.537, 0.162, 14.098], [-1.62, 0.165, 14.102], [-0.02, 3.062, 15.576], [-4.576, 0.083, 15.564], [-6.863, 1.558, 16.639], [-2.291, 1.559, 16.643], [-0.02, 0.019, 17.211], [-4.576, 3.086, 17.227], [-7.576, 3.017, 18.996], [-1.583, 3.022, 18.995], [-6.142, 0.103, 18.998], [-3.007, 0.101, 18.997], [-4.578, 3.093, 20.563], [-0.017, 0.022, 20.569], [-2.295, 1.562, 21.414], [-6.858, 1.562, 21.42], [-0.019, 3.098, 22.27], [-4.576, 0.029, 22.266], [-3.01, 3.024, 23.832], [-6.143, 3.02, 23.837], [-1.579, 0.102, 23.836], [-7.571, 0.104, 23.84]]}}], "notes_on_the_results": {"notes": ["the search could add or remove atoms at the chemical potentials given, as if from a reservoir, and the interface energy includes what that gained; had the two crystals been their only source, with pure elements left over, the same cells would give 0.92 J/m², or less if those elements reacted in turn", "the valence edge is the highest level on the k-mesh, without spin–orbit coupling, so the gap and the hole barrier may be a little over this method's converged values"]}, "run_times": ["structure search with the learned potential PET-MAD (154 atoms): 405 s on 16 vCPUs (Intel Xeon).", "r²SCAN relaxation (154 atoms): 311 s on 16 vCPUs (Intel Xeon).", "r²SCAN single point (154 atoms): 1,610 s on 16 vCPUs (Intel Xeon)."]}